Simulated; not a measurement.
{"formula": "Sc3GeN", "space_group": "P4/mbm", "property": "optical response and colour of a metal", "method": {"name": "r²SCAN", "program": "dft", "known_error": "In our tests on 21 metals, its reflectance near 633 nm missed the measured one by 4 percentage points in the median, but by 19 to 28 in copper, TiN and AuAl₂, and in an earlier test by 38 in VN."}, "notes": ["The spectrum is that of independent particles, without local fields or spin–orbit coupling. The free electrons' damping isn't calculated, but taken as 0.1 eV. The transitions between bands are smeared by 0.1 eV, and their lifetimes, which would smooth peaks and dips, are left out.", "A reflectance is a flat surface's at normal incidence, and the colour is that of its mirror reflection in daylight. They and ε are means over polarisations. The film is free-standing and has that mean ε, and the sunlight is AM1.5G. The sphere is far smaller than the wavelength, and a value for a range is a mean over photon energy. The dip is the lowest clear local minimum from 390 to 750 nm, and its place is only rough.", "These are the figures of the magnetic order that is given, and can change much with that order. The plasma energy and colour can be far off if the moments are false.", "The lowest plasmon is taken as the first energy at which ε₁ rises through zero with an ε₂ under 2, or under 5 if that zero is sharp. The strongest peak of energy loss can lie far higher. Over 8 eV ε₁ often grazes zero, so the plasmon can be many eV wide, and another zero could have counted. Its energy hasn't been tested against measurement."], "caution": "The crystal's structure or ground state is in some doubt; see the notes after the results.", "structure": {"cell": {"a": 6.095, "c": 4.446}, "sites": [["Sc", "2a", 0, 0, 0], ["Sc", "4h", 0.2026, 0.7026, 0.5], ["Ge", "2d", 0, 0.5, 0], ["N", "2b", 0, 0, 0.5]], "relaxed_in": "r²SCAN", "starting_structure": "a calculated one, made by putting other elements into a structure from the Materials Project or the Crystallography Open Database and relaxing it with the learned potential PET-OMat"}, "values": {"unscreened_plasma_energy_of_free_electrons_eV": 3.08, "polarisation_of_plasmon_and_onset": "none, as they are those of the mean ε", "lowest_plasmon_eV": 15.38, "interband_onset_eV": null, "reflectance_percent": {"450 nm": 37, "550 nm": 35, "633 nm": 36, "650 nm": 38}, "permittivity_at_633_nm": {"ε1": 4.1, "ε2": 9.7}, "dip_in_reflectance": {"wavelength_nm": 590, "reflectance_percent": 34}, "interband_ε2": {"0.5 eV": 22, "0.75 eV": 19, "1 eV": 22, "1.25 eV": 14, "1.5 eV": 13, "2 eV": 9.2, "3 eV": 12, "5 eV": 9.7}, "colour_CIELAB": {"L*": 66, "a*": 0, "b*": -2, "C*": 2}, "sunlight_absorbed_by_an_opaque_piece_percent": 56, "daylight_through_a_10_nm_film_percent": 41, "width_of_hyperbolic_range_eV": 0.0, "absorption_of_a_small_sphere_in_water_um2_per_um3": {"400 to 700 nm": 13, "700 to 1350 nm": 8.2}, "mean_interband_ε2_from_800_to_2500_nm": 18}, "ground_state": {"method": "r²SCAN", "program": "dft", "energy_above_hull_meV_per_atom": 72, "magnetic_order": "ferromagnetic"}, "notes_on_the_results": {"notes": ["The free electrons' plasma energy is 3.08 eV (3.0 across c and 3.1 along c). The mean ε₁ first rises through zero at 0.71 eV, but with an ε₂ of 20 that is too damped to count as a plasmon. The lowest zero that is sharp, or has little loss, is the plasmon at 15.38 eV.", "Up to 8 eV, the mean ε₂ of the transitions between bands has a local peak of 14 at 3.4 eV. It is already over 1 at 0.3 eV, the lowest energy that is looked at, so no onset is given. A clear window, in which it stays under 1 just above the plasmon, is looked for only where the plasmon lies under 5 eV.", "At 633 nm, depending on the polarisation, it reflects 35% across c and 40% along c, a contrast of 5 points.", "The absorption of a small sphere of it in water has no strong, clear peak between 0.5 and 5 eV, but rises to 52 μm² per μm³ by 5 eV. The sphere's plasmon needs ε₁ near −3.5 and a small ε₂.", "From 4.16 eV to 5.13 eV, ε₁ is negative for one polarisation and positive for another, and that is the widest of several such stretches. But to count as hyperbolic it has to be larger in size than ε₂ in both, and no such range is 0.05 eV wide. Within that stretch it comes nearest at 4.64 eV, where ε is −2.3 + 9.3i across c and 2.8 + 8.9i along c.", "The remaining notes are on the crystal's structure and ground state.", "DFT often gives a metal weak moments that the real one lacks, so this one's may not be real."]}, "run_times": {"this_property": ["r²SCAN single point with independent-particle optics (10 atoms, 504 k-points, 80 empty bands, spin-polarised): 53 min on 4 vCPUs (Intel Xeon)."]}}